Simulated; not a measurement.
{"formula": "CaBi2O4", "space_group": "C2/m", "property": "point defect", "of": {"defect": "interstitial Bi"}, "method": {"name": "r²SCAN supercell at one k-point, searched from several starting structures in PBEsol, relaxed in VASP, given its energies by single points in our DFT code, corrected for its size, and set against HSE06's band edges", "program": "VASP 6.6.1 for the supercells' structures, with our DFT code for their energies, our DFT code for the band edges and the permittivity, and pydefect 0.10.1 for the correction", "known_error": "This sort of defect wasn't checked systematically, but donors' levels deeper than 0.1 eV were 0.4 eV from measured ones on average, and anion vacancies' 0.6 eV; formation energies were 0.5 eV off for Schottky and Frenkel pairs, nearly all in halides, and a like calculation of neutral oxygen vacancies was 0.8 eV off. All those tests but the oxygen vacancies' had VASP's energies for the supercells, and not our DFT code's. The cells weren't relaxed again in our DFT code, which would usually change the energies only slightly. A capture's relaxation and emission peak are more sensitive to that."}, "notes": ["Charges from +3 to −3 were calculated, in a supercell of 56 atoms whose images lie 9.7 Å apart. There, at one mean-value k-point, away from Γ, VASP relaxed 23 defect structures with PBEsol, and then, with r²SCAN, the best at each charge that the defect held. A relaxation stops, often at its first step in the second functional, once it is predicted to gain under 4 meV more in the first or 8 meV in the second, and that gain is counted. One that runs out of steps may have up to 50 meV left. The size correction (after Kumagai and Oba) uses a static permittivity of 7 to 43 by axis."], "structure": {"cell": {"a": 11.241, "b": 3.519, "c": 6.653, "beta": 112.82}, "sites": [["Ca", "2a", 0, 0, 0], ["Bi", "4i", 0.2131, 0, 0.7294], ["O", "4i", 0.1831, 0, 0.3236], ["O", "4i", 0.368, 0, 0.0434]], "relaxed_in": "r²SCAN", "starting_structure": "a calculated one from the Alexandria database"}, "values": {"host_band_gap_eV": 2.91, "stable_charges": [3, -1, -2, -3], "further_charges_may_be_stable": true, "transition_levels": [{"charges": "+3/-1", "above_valence_band_eV": 2.56, "below_conduction_band_eV": 0.35}, {"charges": "-1/-2", "above_valence_band_eV": 2.63, "below_conduction_band_eV": 0.28}, {"charges": "-2/-3", "above_valence_band_eV": 2.79, "below_conduction_band_eV": 0.13}], "formation_energy_with_fermi_level_at_valence_band_top_eV": {"+3": -4.02, "+1": 1.22, "0": null, "-1": 6.24, "-2": 8.87, "-3": 11.65}, "formation_energy_with_fermi_level_in_mid_gap_eV": 0.35, "growth_for_these_energies": {"favours_the_defect": "most", "chemical_potentials_from_elements_at_0_K_eV": {"Bi": 0.0}, "in_equilibrium_with": ["the phases into which the crystal would decompose, in its place", "elemental Bi"]}, "opposite_growth": {"chemical_potentials_from_elements_at_0_K_eV": {"Bi": -1.56}, "in_equilibrium_with": ["the phases into which the crystal would decompose, in its place", "O₂ gas at 1000 K and 1 bar", "solid Bi₂O₃ from the Materials Project"], "adds_to_formation_energy_eV": 1.56}, "unpaired_electrons": {"+3": 0, "-1": 0, "-2": 1, "-3": 0}}, "ground_state": {"method": "r²SCAN", "program": "our DFT code", "energy_above_hull_meV_per_atom": 27, "magnetic_order": "none"}, "notes_on_the_results": {"notes": ["Aligned by the mean electrostatic potential, HSE06's valence-band top lies 0.47 eV below r²SCAN's, and its conduction-band bottom 0.25 eV above r²SCAN's, whose gap is 2.19 eV with the supercell's settings. These values leave out spin–orbit coupling, which narrows the ground state's gap by 0.07 eV. Unless it is said below, a deep level stays put while those edges move, so its depth changes by that edge's shift.", "The formation energies and levels are from single points in our DFT code with r²SCAN, at the same k-point, on the structures that VASP relaxed: the perfect cell's and the defect's at charges of +3, +2, +1, 0, −1, −2 and −3. The elements' energies are our DFT code's too, as the chemical potentials are. The structures, the spins, the orbitals that decide which states count and the relaxation that follows a capture are VASP's. So are r²SCAN's own gap and band edges above, and the energy by which the perfect crystal traps a carrier, which therefore compares only roughly with the energies here.", "The level (+3/−1) takes more than one electron at once, but a charge between may be stable, so a negative U isn't shown.", "At a charge of +3, it has 3 O at 2.13 Å. At a charge of −1, it has 2 O at 2.59 to 2.62 Å and 4 Bi at 3.04 Å. At a charge of −2, with one unpaired electron and 59% of the atoms' spin on one Bi, it has 6 O at 2.82 to 3.34 Å and 4 Bi at 3.03 Å. At a charge of −3, it has 8 O at 2.91 to 3.46 Å and 4 Bi at 3.00 Å.", "At a charge of +1 it or the atoms near it can rearrange, but the best such structure that was found misses being stable by 0.12 eV where it comes nearest: it has 2 O at 2.18 to 2.25 Å.", "These energies put the crystal 14 meV per atom above its competing phases of other formulas, which is within the functional's error, so it is taken as level with them, which narrows the chemical potentials' range or fixes them.", "At a charge of +3 at least one starting structure didn't settle, or rearranged the whole cell, and is left out. That near the conduction-band bottom, and at so high a charge, (−1/−2) and (−2/−3) may not lie in the gap at all, given the error of the correction for the cell's size. The search stops at a charge of +3, though the defect has more electrons to lose. So a level may be missing, and the formation energy too high where the Fermi level is low.", "O₂ is taken as no richer than at 1000 K and 1 bar, and all else is at 0 K. With the Fermi level near enough to the valence-band top its energy is below zero, so it would form until it had pushed the Fermi level back.", "The level (−2/−3) lies inside r²SCAN's own conduction band, and would leave the gap if it moved with that edge to HSE06's. The charge −2 is stable by only 0.08 eV, which is within this method's error, so it may not be stable at all. Each charge's spin was chosen at a k-point that splits degenerate levels, and in PBEsol unless another came close there, so a higher one may be the true one. Only its likeliest places were calculated, so a lower one may have been missed. Only the nearest neighbours are listed, so longer bonds may be left out. In such a compound of Bi, HSE06's gap may be too wide as well as too narrow, and the levels' depths err with it. The edges' error also passes into the formation energies of charged states, and of those with a shallow or localised carrier.", "At some charges this defect may be lower with a carrier that traps itself beside it, since such a trap wasn't sought at every charge. So the values that this is likeliest to change aren't given, and the others are for the structures that were found.", "The remaining notes are on the crystal's structure and ground state.", "The crystal lies 27 meV per atom above another structure of this formula, one from the Materials Project in space group C2/c.", "Without spin–orbit coupling, a wide gap in r²SCAN of an oxide of Bi is typically within about 10% of the measured edge of absorption."]}, "run_times": {"this_property": ["Our DFT code, r²SCAN single point (7 atoms, 80 k-points): 6 s on 4 vCPUs (AMD EPYC).", "Our DFT code, HSE06 single point with band energies (7 atoms, 80 k-points, bands at 2 k-points): 36 s on 16 vCPUs (AMD EPYC).", "Our DFT code, r²SCAN single point with band energies (7 atoms, 225 k-points, bands at 4 k-points): 9 s on 4 vCPUs (AMD EPYC).", "Our DFT code, r²SCAN DFPT Γ-point phonons, permittivity and Born charges with their ground state (7 atoms, 120 k-points, further k-points of its own for the field's response): 20 s on 16 vCPUs (AMD EPYC).", "pydefect, finite-size charge corrections, 29 runs: 2 to 3 s each on 4 vCPUs, summing to 65 s.", "Our DFT code, r²SCAN single point, 8 runs (1 k-point): from 23 s (56 atoms) to 1.7 min (57 atoms, spin-polarised, charged cell) on 4 vCPUs (Intel Xeon), summing to 7.2 min.", "Its runs, timed or not, include those on the perfect crystal, and any on an element, but not those behind its hull of competing phases."]}}